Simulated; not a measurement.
{"material": "amorphous SiO₂/largely crystalline HfO₂ with an oxide layer of 75% Ra and 25% Ta", "family": "dipole layers between amorphous silica and largely crystalline hafnia", "design": {"dopant": "Ra", "codopant": "Ta", "share": 25}, "added_cations_1e14_per_cm2": {"Ra": 5.44, "Ta": 1.81}, "method": "Learned potentials made this structure. NEP89 quenched the two films, and PET-MAD relaxed them, and then, with every mass set to 25 u, melted the middle of the stack at 5000 K, held it at 3200 K for 4.5 ps, cooled it to 1400 K in 9 ps and then to 100 K, and relaxed it. r²SCAN at 500 eV (PAW, Γ point, dipole correction) then relaxed it for up to 12 steps, towards 0.12 eV/Å. Atoms tagged 0 stayed where the potentials put them, and those tagged 2 moved as one body. The undoped stacks' and crystalline oxides' values were calculated beforehand in the DFT code, with the same PAW files. A threshold shift is the vacuum step of a blank, which is the same stack with a layer of HfO₂, less this stack's.", "check_against_measurements": "This method missed its check: for six elements, differences between mean shifts were 0.32 V off, where 0.25 was allowed and predicting no change gives 0.44. That supports a large change's direction, and not its size. The other quantities are unchecked. No measured shift was compared for Ra.", "limits": "There is no silicon channel, gate metal or fixed charge, and the layer was put at the interface by hand. The potentials have no explicit long-range electrostatics. PET-MAD's energies favour large dipoles more than r²SCAN's do, so it probably exaggerates differences between layers. The slab's free faces can set its gap. The melt's height is fixed by an assumed volume for each oxide, which the added thickness mostly repeats.", "note": "This is one small glass. Its step scatters from glass to glass by 0.6 to 1.2 V, depending on the layer, so only the mean of many is a prediction. A state's shares are as the DFT code divides it among the atoms, and another division would give other shares.", "zero_of_the_shifts": "The blank only adds HfO₂ to HfO₂, which should shift nothing, yet its vacuum step lies 0.26 ± 0.05 V from that of the stack with no layer, for an unknown cause. So the zero of these shifts is unsure by about that much, and those from the blank were mostly more negative than the measured ones.", "threshold_shift_of_all_cells_V": {"mean": -0.951, "standard_error": 0.089, "cells": 128, "mean_from_the_stack_with_no_layer": -0.686}, "r2SCAN": {"vacuum_step_hafnia_less_silica_eV": -2.359, "slab_gap_eV": 3.288, "highest_filled_state_shares": {"O": 0.93, "Si": 0.04, "Hf": 0.0, "Ra": 0.02, "Ta": 0.0}, "lowest_empty_state_shares": {"O": 0.39, "Si": 0.0, "Hf": 0.6, "Ra": 0.0, "Ta": 0.0}, "threshold_shift_V": 0.679, "largest_force_left_eV_per_angstrom": 0.714, "dopants": {"Ra": {"effective_coordination_number": 5.85, "oxygen_bond_angstrom": 2.8, "share_of_its_oxygens_on_Si": 0.42, "share_of_its_oxygens_on_Hf": 0.5}, "Ta": {"effective_coordination_number": 4.72, "oxygen_bond_angstrom": 1.91, "share_of_its_oxygens_on_Si": 0.44, "share_of_its_oxygens_on_Hf": 0.22}}, "Si_O_Si_bridges": 43, "oxygens_on_one_Si": 10, "O_O_bonds": 0}, "structure_from_the_learned_potentials": {"cell_angstrom": [10.5, 10.5, 30.0], "elements": "O O Si O O Si O Si Si O O O Si O O O O O O O O O O Si O O O O O Si Si O Si Si O O O O Si O O O O Si Si O Si Si Si O O Si Si O Si O O O Si O O O Si O Si O O Si O O O Si O O Hf O O O Hf O Hf O O O O O O Hf O O Hf O O O O O Hf O Hf O Hf O Hf O Hf Hf O Hf Hf Hf O Hf O O Hf O O Hf O Hf O Hf O O O O O O O O Hf Hf O Hf O O O O Hf O Hf O O O O O O O Ra O O Ra O O Ra Ra O Ra O Ta O Ta Ra", "tags": "1011100100000111101111000110011001011110001000101000001011010010000110101212212112111221121111211222112222122221212121221122122111121112222112121111111111111111111", "positions_angstrom": [[4.9, 4.506, 12.369], [4.267, 9.809, 8.79], [2.653, 0.944, 11.851], [9.862, 0.462, 14.378], [9.362, 1.483, 11.938], [1.011, 0.326, 6.743], [6.202, 9.382, 6.869], [9.058, 8.875, 11.074], [4.406, 6.244, 7.211], [1.91, 1.123, 5.641], [3.037, 5.492, 7.602], [6.726, 3.792, 5.182], [10.164, 8.204, 6.63], [1.17, 6.382, 9.929], [9.879, 9.273, 12.42], [3.342, 2.246, 12.458], [6.955, 1.092, 10.946], [7.624, 4.59, 7.6], [2.48, 8.895, 10.307], [4.516, 8.118, 14.635], [3.781, 5.694, 10.378], [2.567, 0.962, 10.233], [8.337, 10.475, 7.86], [10.288, 6.881, 9.171], [7.386, 8.302, 8.908], [1.97, 3.988, 9.369], [7.506, 8.651, 11.493], [5.408, 3.419, 7.463], [9.9, 5.67, 8.165], [3.628, 8.71, 11.445], [5.247, 5.159, 10.935], [10.489, 1.35, 7.448], [3.357, 1.663, 6.168], [2.21, 5.23, 10.398], [8.288, 2.269, 6.528], [1.273, 0.652, 12.626], [3.321, 5.77, 14.288], [5.088, 8.519, 10.801], [6.553, 7.924, 10.389], [9.252, 4.658, 5.678], [2.946, 2.609, 7.449], [0.332, 9.541, 6.017], [6.366, 6.373, 10.832], [2.288, 4.052, 7.777], [7.985, 3.82, 6.21], [8.599, 2.178, 9.164], [8.458, 1.172, 10.523], [4.647, 9.438, 7.249], [2.762, 10.146, 9.294], [0.233, 6.815, 5.995], [1.908, 10.267, 7.967], [6.268, 4.406, 8.453], [8.918, 1.454, 7.766], [4.84, 5.424, 5.845], [3.164, 7.393, 14.118], [10.433, 8.205, 8.244], [3.672, 10.183, 12.228], [6.034, 4.011, 10.006], [7.622, 9.087, 7.523], [9.455, 7.434, 10.446], [4.16, 0.255, 6.396], [5.475, 5.844, 8.42], [10.19, 0.332, 12.818], [4.175, 7.852, 7.002], [10.364, 5.351, 6.633], [8.543, 8.26, 6.47], [1.026, 4.237, 6.776], [5.246, 8.634, 16.013], [6.53, 7.725, 16.307], [4.233, 2.712, 5.252], [9.201, 10.22, 10.177], [5.255, 3.833, 5.867], [3.325, 6.081, 19.047], [6.893, 0.891, 24.758], [7.183, 2.481, 20.671], [6.896, 4.39, 24.768], [1.642, 0.889, 24.759], [5.796, 0.905, 21.067], [2.937, 9.631, 24.39], [10.036, 4.52, 17.176], [7.046, 6.286, 20.742], [9.663, 2.638, 22.999], [0.835, 2.69, 19.066], [8.633, 9.769, 19.033], [0.842, 0.896, 21.018], [9.335, 7.89, 24.811], [6.941, 6.137, 22.806], [4.555, 4.372, 19.51], [8.443, 5.463, 19.62], [6.938, 9.64, 22.801], [1.946, 6.177, 20.675], [8.377, 0.847, 20.925], [0.649, 9.501, 19.052], [6.02, 4.364, 21.067], [6.942, 2.647, 22.804], [5.796, 6.224, 19.151], [10.053, 4.345, 19.114], [1.69, 6.135, 22.806], [2.94, 2.634, 24.392], [6.894, 7.892, 24.76], [7.254, 9.65, 20.63], [0.539, 4.393, 21.098], [8.189, 9.637, 24.385], [4.41, 9.633, 22.999], [0.276, 0.888, 23.285], [8.19, 2.636, 24.389], [3.088, 7.885, 20.777], [8.19, 6.137, 24.391], [2.939, 6.132, 24.394], [0.275, 7.887, 23.285], [4.083, 7.884, 24.816], [4.771, 0.867, 19.174], [4.088, 4.383, 24.818], [8.755, 2.768, 19.412], [5.524, 7.885, 23.288], [10.08, 0.986, 17.296], [4.412, 6.135, 23.006], [9.891, 0.947, 19.24], [1.642, 7.884, 24.761], [0.279, 4.388, 23.289], [3.114, 4.496, 20.976], [1.799, 9.5, 20.71], [9.334, 0.885, 24.81], [9.661, 9.639, 22.993], [5.994, 2.632, 19.03], [4.082, 0.879, 24.812], [1.692, 2.644, 22.805], [3.31, 10.048, 19.504], [4.221, 1.284, 17.255], [9.303, 7.521, 17.434], [4.509, 7.928, 19.284], [5.529, 4.387, 23.293], [0.556, 7.875, 21.149], [1.886, 2.79, 20.745], [5.709, 10.146, 15.693], [4.415, 2.637, 23.005], [1.688, 9.635, 22.802], [9.338, 4.386, 24.812], [5.524, 0.885, 23.286], [5.771, 7.945, 21.108], [9.781, 7.936, 19.238], [1.645, 4.387, 24.767], [8.316, 7.886, 20.707], [9.662, 6.137, 23.002], [4.58, 4.254, 17.411], [0.602, 6.214, 19.157], [5.899, 9.604, 19.095], [3.571, 2.425, 19.757], [7.447, 5.572, 16.968], [1.983, 4.678, 11.932], [1.938, 7.894, 15.028], [9.794, 2.857, 15.206], [4.162, 8.396, 17.288], [1.746, 3.615, 14.558], [8.328, 9.682, 16.258], [5.902, 1.046, 13.113], [3.109, 7.633, 12.507], [1.988, 10.216, 16.393], [6.894, 2.747, 16.063], [5.101, 2.743, 16.413], [4.389, 3.036, 14.754], [3.1, 4.04, 13.354], [1.937, 5.714, 16.65]]}, "structure_after_r2SCAN": {"cell_angstrom": [10.5, 10.5, 30.0], "elements": "O O Si O O Si O Si Si O O O Si O O O O O O O O O O Si O O O O O Si Si O Si Si O O O O Si O O O O Si Si O Si Si Si O O Si Si O Si O O O Si O O O Si O Si O O Si O O O Si O O Hf O O O Hf O Hf O O O O O O Hf O O Hf O O O O O Hf O Hf O Hf O Hf O Hf Hf O Hf Hf Hf O Hf O O Hf O O Hf O Hf O Hf O O O O O O O O Hf Hf O Hf O O O O Hf O Hf O O O O O O O Ra O O Ra O O Ra Ra O Ra O Ta O Ta Ra", "tags": "1011100100000111101111000110011001011110001000101000001011010010000110101212212112111221121111211222112222122221212121221122122111121112222112121111111111111111111", "positions_angstrom": [[4.96, 4.615, 12.364], [4.267, 9.809, 8.79], [2.735, 1.092, 11.762], [9.969, 0.869, 14.316], [9.38, 1.585, 11.846], [1.011, 0.326, 6.743], [6.202, 9.382, 6.869], [9.156, 8.922, 11.134], [4.406, 6.244, 7.211], [1.91, 1.123, 5.641], [3.037, 5.492, 7.602], [6.726, 3.792, 5.182], [10.164, 8.204, 6.63], [1.209, 6.414, 9.858], [9.925, 9.446, 12.475], [3.369, 2.41, 12.402], [6.979, 0.942, 10.862], [7.624, 4.59, 7.6], [2.567, 9.015, 10.396], [4.792, 7.768, 15.017], [3.794, 5.716, 10.332], [2.628, 1.08, 10.142], [8.337, 10.475, 7.86], [10.288, 6.881, 9.171], [7.386, 8.302, 8.908], [1.977, 3.998, 9.369], [7.62, 8.625, 11.538], [5.408, 3.419, 7.463], [9.9, 5.67, 8.165], [3.85, 8.932, 11.412], [5.262, 5.242, 10.913], [10.489, 1.35, 7.448], [3.357, 1.663, 6.168], [2.225, 5.266, 10.37], [8.288, 2.269, 6.528], [1.355, 0.729, 12.515], [3.122, 5.97, 14.21], [5.245, 8.701, 10.678], [6.65, 7.988, 10.403], [9.252, 4.658, 5.678], [2.946, 2.609, 7.449], [0.332, 9.541, 6.017], [6.38, 6.444, 10.838], [2.288, 4.052, 7.777], [7.985, 3.82, 6.21], [8.599, 2.178, 9.164], [8.482, 1.138, 10.489], [4.647, 9.438, 7.249], [2.778, 10.202, 9.288], [0.233, 6.815, 5.995], [1.908, 10.267, 7.967], [6.268, 4.406, 8.453], [8.918, 1.454, 7.766], [4.84, 5.424, 5.845], [3.422, 7.589, 14.091], [10.433, 8.205, 8.244], [3.849, 10.418, 12.137], [6.054, 4.054, 10.017], [7.622, 9.087, 7.523], [9.55, 7.468, 10.493], [4.16, 0.255, 6.396], [5.475, 5.844, 8.42], [10.253, 0.536, 12.786], [4.175, 7.852, 7.002], [10.364, 5.351, 6.633], [8.543, 8.26, 6.47], [1.026, 4.237, 6.776], [5.118, 9.125, 15.945], [6.532, 8.804, 16.676], [4.233, 2.712, 5.252], [9.292, 10.216, 10.162], [5.255, 3.833, 5.867], [3.525, 6.889, 18.943], [7.231, 1.801, 24.641], [7.503, 3.396, 20.536], [7.234, 5.3, 24.651], [1.98, 1.799, 24.641], [6.096, 1.82, 20.98], [3.275, 10.541, 24.272], [10.136, 5.37, 17.032], [7.285, 7.158, 20.606], [10.001, 3.548, 22.882], [1.11, 3.632, 18.934], [8.906, 10.706, 18.935], [1.156, 1.805, 20.926], [9.673, 8.8, 24.693], [7.279, 7.047, 22.689], [4.809, 5.266, 19.394], [8.544, 6.116, 19.532], [7.276, 10.55, 22.684], [2.176, 7.05, 20.532], [8.638, 1.734, 20.854], [0.958, 10.428, 18.941], [6.238, 5.261, 20.998], [7.28, 3.557, 22.687], [6.0, 7.107, 19.064], [10.234, 5.206, 18.949], [2.028, 7.045, 22.689], [3.278, 3.544, 24.275], [7.232, 8.802, 24.642], [7.544, 10.53, 20.504], [0.798, 5.289, 20.993], [8.527, 10.547, 24.267], [4.748, 10.543, 22.882], [0.614, 1.798, 23.167], [8.528, 3.546, 24.271], [3.348, 8.74, 20.602], [8.528, 7.047, 24.274], [3.277, 7.042, 24.276], [0.613, 8.797, 23.168], [4.421, 8.794, 24.699], [5.06, 1.762, 19.129], [4.426, 5.293, 24.701], [9.052, 3.556, 19.258], [5.862, 8.795, 23.171], [10.311, 1.855, 17.148], [4.75, 7.045, 22.888], [10.228, 1.826, 19.053], [1.98, 8.794, 24.644], [0.617, 5.298, 23.172], [3.375, 5.376, 20.883], [2.084, 10.394, 20.592], [9.672, 1.795, 24.692], [9.999, 10.549, 22.876], [6.294, 3.53, 18.931], [4.42, 1.789, 24.694], [2.03, 3.554, 22.688], [3.656, 10.948, 19.529], [4.772, 1.963, 17.156], [9.507, 8.513, 17.267], [4.752, 8.828, 19.112], [5.867, 5.297, 23.175], [0.84, 8.78, 21.048], [2.15, 3.695, 20.608], [5.1, 10.489, 15.079], [4.753, 3.547, 22.888], [2.026, 10.545, 22.685], [9.676, 5.296, 24.695], [5.862, 1.795, 23.169], [6.074, 8.86, 21.027], [10.07, 8.902, 19.029], [1.983, 5.297, 24.65], [8.583, 8.719, 20.455], [10.0, 7.047, 22.885], [4.831, 5.083, 17.284], [0.768, 7.097, 19.049], [6.182, 10.501, 18.977], [3.817, 3.329, 19.579], [7.634, 6.568, 16.733], [1.968, 4.793, 11.908], [2.263, 8.455, 14.782], [9.869, 3.5, 15.1], [4.043, 9.142, 17.238], [1.888, 3.486, 14.52], [8.129, 10.769, 16.348], [5.952, 1.699, 12.969], [3.646, 7.793, 12.502], [2.17, 11.063, 15.645], [7.154, 3.467, 15.886], [5.384, 3.532, 16.353], [4.519, 3.525, 14.745], [3.115, 4.214, 13.36], [2.094, 6.561, 16.675]]}, "run_times": ["melt and quench of 2 cells with the learned potential PET-MAD, 64 runs (163 atoms): 2,093 to 5,482 s each on 4 vCPUs (AMD EPYC, Intel Xeon).", "r²SCAN relaxation, 128 runs (163 atoms): 359 to 2,235 s each on 16 vCPUs (AMD EPYC, Intel Xeon).", "HSE06 single point, 4 runs (163 atoms): 521 to 1,198 s each on 16 vCPUs (AMD EPYC, Intel Xeon)."]}